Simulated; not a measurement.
{"formula": "La2Al2Ge", "space_group": "Cmcm", "property": "relaxed structure and formation energy", "method": {"name": "r²SCAN", "program": "dft", "known_error": "On alloys and other crystals with few anions or none in our tests, it missed measured formation enthalpies by 0.05 eV per atom and volumes by 1.5% on average."}, "notes": ["A learned potential took the relaxation's first steps, and DFT finished it. No distortion of lower symmetry was looked for, except any that an order of spins or orbitals brings, so the crystal may be unstable against one.", "The hull is built from a list of measured and predicted phases of these elements, in the same method. Most of those were relaxed by a learned potential and then loosely by DFT, which in a few left the potential's cell as it was.", "The states at the Fermi level are averaged over about 0.1 eV.", "A label such as La1 counts that element's sites, in the structure's order.", "The formation energy is relative to double hcp La, fcc Al and diamond Ge.", "Our list of phases has no other structure of this formula, so none was compared.", "r²SCAN can give a metal moments that are too large, or that the real one lacks, and can choose the wrong order."], "caution": "Some of these results are doubtful; see the notes after them.", "values": {"formation_energy_eV_per_atom": -0.726, "energy_above_hull_meV_per_atom": 2, "cohesive_energy_eV_per_atom": 4.51, "band_gap_eV": 0.0, "states_at_fermi_level_per_eV_per_atom": 0.4, "unenhanced_sommerfeld_coefficient_mJ_per_K2_per_mol_of_atoms": 0.95, "density_g_per_cm3": 5.19, "volume_Å3_per_atom": 25.89, "magnetic_order": "ferromagnetic", "kind_of_order_is_decided_in_this_method": false, "net_moment_μB_per_formula_unit": 0.54, "dimensions_of_bonding": 3, "is_polar": false, "nearest_neighbours_Å": {"Al–Ge": 2.56, "Al–Al": 2.58, "La–Ge": 3.21, "La–Al": 3.28}, "neighbours": {"La1": "10 Al (4 at 3.32, 2 at 3.37 and 4 at 3.39 Å) and 2 Ge at 3.52 Å", "La2": "5 Ge (4 at 3.21 and 1 at 3.30 Å), 2 Al at 3.28 Å and 4 La at 3.94 Å", "Al1": "2 Ge at 2.56 Å, 1 Al at 2.58 Å and 6 La (2 at 3.28 and 4 at 3.32 Å)", "Al2": "3 Al (1 at 2.58 and 2 at 2.62 Å) and 6 La (2 at 3.37 and 4 at 3.39 Å)", "Ge": "2 Al at 2.56 Å (109° apart) and 7 La (4 at 3.21, 1 at 3.30 and 2 at 3.52 Å)"}, "lowest_mixture_of_other_formulas": [{"formula": "La3Al2Ge2", "space_group": "Immm", "share_of_atoms": 0.7, "formation_energy_eV_per_atom": -0.808, "structure_is_from": "our own calculations"}, {"formula": "LaAl2", "space_group": "Fd-3m", "share_of_atoms": 0.3, "formation_energy_eV_per_atom": -0.541, "structure_is_from": "the Materials Project"}], "energy_above_that_mixture_meV_per_atom": 2}, "structure": {"cell": {"a": 4.17, "b": 27.111, "c": 4.58}, "sites": [["La", "4c", 0, 0.0744, 0.25], ["La", "4c", 0, 0.705, 0.25], ["Al", "4c", 0, 0.3814, 0.25], ["Al", "4c", 0, 0.4766, 0.25], ["Ge", "4c", 0, 0.8268, 0.25]], "relaxed_in": "r²SCAN", "before_relaxation": {"source": "a calculated one from the Materials Project", "space_group": "Cmcm", "cell": {"a": 4.165, "b": 27.081, "c": 4.579}, "sites": [["La", "4c", 0, 0.0749, 0.25], ["La", "4c", 0, 0.705, 0.25], ["Al", "4c", 0, 0.3812, 0.25], ["Al", "4c", 0, 0.4765, 0.25], ["Ge", "4c", 0, 0.8265, 0.25]]}}, "notes_on_the_results": {"notes": ["The relaxed crystal is itself among the listed phases, one from the Materials Project, and the Materials Project or the COD lists a sample in its space group.", "The magnetic order is undecided, since the lowest states are too close to rank with confidence."]}, "run_times": {"relaxation_and_ground_state": ["r²SCAN single point, 6 runs (10 atoms): from 6 s (120 k-points, light settings) to 70 s (120 k-points, spin-polarised, light settings) on 4 vCPUs (AMD EPYC), summing to 3.1 min.", "r²SCAN single point, 10 runs (spin-polarised): from 13 s (10 atoms, 200 k-points, light settings) to 85 s (20 atoms, 100 k-points, light settings) on 16 vCPUs (AMD EPYC), summing to 5.5 min.", "r²SCAN relaxation (10 atoms, 160 k-points, spin-polarised, 5 steps): 51 s on 16 vCPUs (AMD EPYC).", "r²SCAN single point with band energies (10 atoms, 432 k-points, bands at 177 k-points, spin-polarised): 41 s on 16 vCPUs (AMD EPYC).", "Together these used 2.1 vCPU-hours."]}}